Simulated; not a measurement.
{"formula": "BiGeTe3", "space_group": "P-31m", "property": "point defect", "of": {"defect": "As on Te's site"}, "method": {"name": "HSE06 supercell at one k-point, with the atoms held where r²SCAN+rVV10 left them after a search in PBEsol, and corrected for its size", "program": "VASP 6.6.1, with our DFT code for the band gap and the permittivities, and pydefect 0.10.1 for the correction"}, "notes": ["Charges from +1 to −1 were calculated, in a supercell of 50 atoms whose images lie 10.3 Å apart. There, at one mean-value k-point, away from Γ, VASP relaxed eight defect structures with PBEsol, and then, with r²SCAN+rVV10, the best at each charge that the defect held. A relaxation stops, often at its first step in the second functional, once it is predicted to gain under 4 meV more in the first or 8 meV in the second, and that gain is counted. One that runs out of steps may have up to 50 meV left. The size correction (after Kumagai and Oba) uses a static permittivity of 11 to 36 by axis, from our DFT code's perturbation theory with r²SCAN. That functional gives this crystal a direct gap of only 0.54 eV, so the permittivity is a rough one, from a coarse k-mesh that avoids the points of high symmetry.", "Only the nearest neighbours are listed, so longer bonds may be left out.", "A shallow level's depth isn't the hybrid's own, since the model takes its mass and permittivity from the study in r²SCAN.", "The remaining notes are on the crystal's structure and ground state.", "Without spin–orbit coupling, the gap in r²SCAN+rVV10 of a compound of Pb, Bi or Po can be far wider than the real one, as it is in PbTe and Bi₂Te₃.", "With spin–orbit coupling a gap in r²SCAN+rVV10 is usually too narrow, so it needn't be nearer the real one than the gap without."], "caution": "Some of these results are doubtful; see the notes after them.", "structure": {"cell": {"a": 7.359, "c": 7.258}, "sites": [["Bi", "2c", "1/3", "2/3", 0], ["Ge", "2e", 0, 0, 0.1661], ["Te", "6k", 0.3349, 0, 0.277]], "relaxed_in": "r²SCAN+rVV10", "starting_structure": "a calculated one, made by putting other elements into a structure from the Materials Project or the Crystallography Open Database and relaxing it with the learned potential PET-OMat"}, "values": {"host_band_gap_eV": 0.75, "stable_charges": [0, -1], "transition_levels": [{"charges": "0/-1", "above_valence_band_eV": 0.01, "below_conduction_band_eV": 0.74, "kind": "shallow acceptor"}]}, "ground_state": {"method": "r²SCAN+rVV10", "program": "our DFT code", "energy_above_hull_meV_per_atom": 0, "magnetic_order": "none"}, "notes_on_the_results": {"notes": ["VASP then ran HSE06 on two of the defect's structures and on the perfect cell, with the atoms held. Those are the states that were stable in r²SCAN or might become so, and the hybrid hasn't tested any other charge. The valence-band top is the perfect cell's highest level, moved by r²SCAN's step from its k-point to the true top, and the gap of 0.7 eV is HSE06's by our DFT code. Spin–orbit coupling is left out, and may narrow that gap by up to about 1 eV.", "As the Fermi level rises through the gap, the defect's charge goes from 0 to −1. (0/−1) is shallow: no deeper state of its hole was found, and a hydrogen-like model with a calculated band mass of 0.45 free-electron masses binds it by roughly 0.011 eV. No positive state was found to be stable in the gap.", "Counting from the valence-band top, the study from r²SCAN+rVV10's energies, in the same gap, has (0/−1) shallow, about 0.011 eV from the valence-band top by a hydrogen-like model.", "At a charge of −1, it has 1 Ge at 2.41 Å and 2 Bi at 2.87 Å, where Te had 1 Ge at 2.59 Å.", "In HSE06 some of the charge is in a band at a charge of 0, so that state is left out.", "These further numbers aren't settled. A state at a charge of 0 isn't counted, since some of the charge is in a band. If it is counted, then by HSE06's own states, at 0 and −1, (0/−1) lies 0.13 eV inside the valence band. The energy of so spread a hole depends on the cell. At its one k-point, the perfect crystal's highest filled level lies 0.31 eV below the valence-band top, and the hole gains up to 0.08 eV by exchange with itself."], "on_the_method": {"known_error": "Only two deep acceptors' levels were checked, which were 0.06 and 0.13 eV deeper than measured."}}, "run_times": {"this_property": ["Our DFT code, r²SCAN single point, 2 runs (10 atoms): 6 s (36 k-points) and 9 s (5×5×5 k-mesh) on 4 vCPUs (AMD EPYC).", "Our DFT code, r²SCAN single point with band energies (10 atoms, 81 k-points, bands at 66 k-points): 9 s on 16 vCPUs (AMD EPYC).", "Our DFT code, r²SCAN single point with band energies, 2 runs (10 atoms, 81 k-points): 10 s (bands at 22 k-points) and 10 s (bands at 21 k-points) on 4 vCPUs (AMD EPYC).", "Our DFT code, HSE06 single point with band energies (10 atoms, 4×4×4 k-mesh, bands at 1 k-point): 49 s on 16 vCPUs (AMD EPYC).", "Our DFT code, r²SCAN single point with band energies (10 atoms, 4×4×4 k-mesh, bands at 4 k-points): 7 s on 4 vCPUs (Intel Xeon Platinum 8488C).", "Our DFT code, r²SCAN DFPT permittivity and Born charges with their ground state (10 atoms, 3×3×3 k-mesh): 6.8 min on 4 vCPUs (Intel Xeon 6975P-C).", "Our DFT code, r²SCAN DFPT Γ-point phonons with their ground state (10 atoms, 3×3×3 k-mesh): 20 min on 4 vCPUs (AMD EPYC 9R45).", "pydefect, finite-size charge corrections, 8 runs: 2 to 3 s each on 4 vCPUs (AMD EPYC), summing to 18 s.", "Its runs, timed or not, include those on the perfect crystal, and the semilocal search for the defect's structures."]}}